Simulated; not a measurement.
{"formula": "La2Ni4AlP3", "space_group": "P-4m2", "property": "optical response and colour of a metal", "method": {"name": "r²SCAN", "program": "dft", "known_error": "In our tests on 21 metals, its reflectance near 633 nm missed the measured one by 4 percentage points in the median, but by 19 to 28 in copper, TiN and AuAl₂, and in an earlier test by 38 in VN."}, "notes": ["The spectrum is that of independent particles, without local fields or spin–orbit coupling. The free electrons' damping isn't calculated, but taken as 0.1 eV. The transitions between bands are smeared by 0.1 eV, and their lifetimes, which would smooth peaks and dips, are left out.", "A reflectance is a flat surface's at normal incidence, and the colour is that of its mirror reflection in daylight. They and ε are means over polarisations. The film is free-standing and has that mean ε, and the sunlight is AM1.5G. The sphere is far smaller than the wavelength, and a value for a range is a mean over photon energy. The dip is the lowest clear local minimum from 390 to 750 nm, and its place is only rough.", "r²SCAN misplaces the f levels of La, so the transitions from or to them are unreliable.", "The lowest plasmon is taken as the first energy at which ε₁ rises through zero with an ε₂ under 2, or under 5 if that zero is sharp. The strongest peak of energy loss can lie far higher. Over 8 eV ε₁ often grazes zero, so the plasmon can be many eV wide, and another zero could have counted. Its energy hasn't been tested against measurement."], "values": {"unscreened_plasma_energy_of_free_electrons_eV": 3.77, "least_unscreened_plasma_energy_over_polarisations_eV": 3.01, "polarisation_of_plasmon_and_onset": "across c", "lowest_plasmon_eV": 15.93, "interband_onset_eV": null, "reflectance_percent": {"450 nm": 42, "550 nm": 45, "633 nm": 41, "650 nm": 41}, "permittivity_at_633_nm": {"ε1": 4.7, "ε2": 13}, "dip_in_reflectance": {"wavelength_nm": 650, "reflectance_percent": 41}, "interband_ε2": {"0.5 eV": 59, "0.75 eV": 28, "1 eV": 17, "1.25 eV": 16, "1.5 eV": 15, "2 eV": 13, "3 eV": 11, "5 eV": 9.5}, "colour_CIELAB": {"L*": 72, "a*": -3, "b*": 2, "C*": 4}, "sunlight_absorbed_by_an_opaque_piece_percent": 50, "daylight_through_a_10_nm_film_percent": 32, "width_of_hyperbolic_range_eV": 0.0, "absorption_of_a_small_sphere_in_water_um2_per_um3": {"400 to 700 nm": 16, "700 to 1350 nm": 8.3}, "mean_interband_ε2_from_800_to_2500_nm": 23}, "structure": {"cell": {"a": 4.021, "c": 9.665}, "sites": [["La", "2g", 0, 0.5, 0.2418], ["Ni", "1a", 0, 0, 0], ["Ni", "1b", 0.5, 0.5, 0], ["Ni", "2g", 0, 0.5, 0.6295], ["Al", "1c", 0.5, 0.5, 0.5], ["P", "1d", 0, 0, 0.5], ["P", "2g", 0, 0.5, 0.8745]], "relaxed_in": "r²SCAN", "starting_structure": "a calculated one from the Alexandria database"}, "ground_state": {"method": "r²SCAN", "program": "dft", "energy_above_hull_meV_per_atom": 101, "magnetic_order": "none"}, "notes_on_the_results": {"notes": ["The free electrons' plasma energy is 3.77 eV (4.1 across c and 3.0 along c). The plasmon is given for light polarised across c, where the crystal conducts best. That polarisation's ε₁ first rises through zero at 1.16 eV, but with an ε₂ of 15 that is too damped to count as a plasmon. The lowest zero that is sharp, or has little loss, is the plasmon at 15.93 eV.", "Up to 8 eV, the mean ε₂ of the transitions between bands has a local peak of 10 at 4.7 eV. For light polarised across c, the ε₂ of the transitions between bands is already over 1 at 0.3 eV, the lowest energy that is looked at, so no onset is given. A clear window, in which it stays under 1 just above the plasmon, is looked for only where the plasmon lies under 5 eV.", "At 633 nm, depending on the polarisation, it reflects 43% across c and 36% along c, a contrast of 8 points by the unrounded values.", "The absorption of a small sphere of it in water has no strong, clear peak between 0.5 and 5 eV, but rises to 43 μm² per μm³ by 5 eV. The sphere's plasmon needs ε₁ near −3.5 and a small ε₂.", "From 1.17 eV to 1.67 eV, ε₁ is negative for one polarisation and positive for another, and that is the widest of several such stretches. But to count as hyperbolic it has to be larger in size than ε₂ in both, and no such range is 0.05 eV wide. Within that stretch it comes nearest at 1.54 eV, where ε is 3.4 + 17i across c and −2.7 + 13i along c."]}, "run_times": {"this_property": ["r²SCAN single point with independent-particle optics (10 atoms, 384 k-points, 192-point k-mesh for the optics, 150 bands, k·p interpolation between the k-points): 1.9 min on 4 vCPUs (AMD EPYC)."]}}